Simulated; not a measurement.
{"formula": "TmSCl", "space_group": "Pmmn", "property": "electric field gradients and quadrupole couplings", "method": {"name": "r²SCAN+rVV10", "program": "our DFT code", "known_error": "In our tests on 74 crystals, 83 quadrupole couplings of various elements lay typically 10% from the measured ones, and within 25% four times in five, though small ones can be far off."}, "notes": ["The gradients are for atoms at rest. Vzz is the tensor's principal value of largest size. A coupling is the size of eQVzz/h, for the isotope's tabulated quadrupole moment Q (Stone, IAEA, INDC(NDS)-0833, 2021).", "Any hyperfine field from the 4f moments of Tm is left out.", "The remaining notes are on the crystal's structure and ground state.", "Tm is calculated as trivalent, with its 4f electrons held in the core, so their moment and levels are left out. Its PAW file is pslibrary's, regenerated with an added f projector that was set by agreement with VASP.", "Tm's empty 4f level may really lie below the conduction band, and narrow the gap.", "The gap in r²SCAN+rVV10 is usually too narrow, unless a real 4f level lies inside it."], "structure": {"origin_choice": 2, "cell": {"a": 3.897, "b": 5.274, "c": 7.421}, "sites": [["Tm", "2a", 0.25, 0.25, 0.1515], ["S", "2b", 0.25, 0.75, 0.0999], ["Cl", "2b", 0.25, 0.75, 0.6144]], "relaxed_in": "r²SCAN+rVV10", "starting_structure": "a calculated one from the Open Quantum Materials Database"}, "values": {"sites": {"Tm": {"Vzz_1e21_V_per_m2": null}, "S": {"Vzz_1e21_V_per_m2": 0.96, "asymmetry": 0.76, "isotope": "33S", "quadrupole_coupling_size_MHz": 1.61, "highest_NQR_line_MHz": 0.878}, "Cl": {"Vzz_1e21_V_per_m2": -3.9, "asymmetry": 0.63, "Vzz_axis": "along b", "isotope": "35Cl", "quadrupole_coupling_size_MHz": 7.7, "highest_NQR_line_MHz": 4.1}}}, "ground_state": {"method": "r²SCAN+rVV10", "program": "our DFT code", "energy_above_hull_meV_per_atom": 0, "magnetic_order_without_4f_moments": "none"}, "notes_on_the_results": {"notes": ["In 10²¹ V/m², Vzz comes out as −4.34 (asymmetry 0.36) at Tm. That isn't given as a value, since the 4f electrons are frozen as a round shell, which leaves out their own gradient.", "By Löwdin's projections, Cl's p orbital along the axis of Vzz holds 1.86 electrons, and the two across it 1.79 each on average. These counts move charge from anions to cations, so they compare only between sites with like neighbours, and to about 0.03 electron. In our tests an imbalance of under 0.2 electron followed the gradient poorly."]}, "run_times": {"this_property": ["Our DFT code, r²SCAN+rVV10 single point with electric field gradients (6 atoms, 240 k-points): 9 s on 4 vCPUs (Intel Xeon).", "Our DFT code, r²SCAN+rVV10 single point (6 atoms, 240 k-points): 18 s on 4 vCPUs (Intel Xeon).", "Together these used 1.8 vCPU-minutes."]}}